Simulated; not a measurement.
{"formula": "MgSiO3", "space_group": "Pbca", "property": "point defect", "of": {"defect": "interstitial H"}, "method": {"name": "DD-RSH-CAM supercell at one k-point, with the atoms held where r²SCAN left them after a search in PBEsol, and corrected for its size", "program": "VASP 6.6.1, with our DFT code for the band gap and the permittivities, and pydefect 0.10.1 for the correction", "known_error": "Hydrogen's levels were 0.13 eV from measured ones on average in eight semiconductors, though in wide gaps it came out deep where a shallow state is also seen."}, "notes": ["Charges from +1 to −1 were calculated, in a supercell of 160 atoms whose images lie 10.2 Å apart. There, at one mean-value k-point, away from Γ, VASP relaxed eleven defect structures with PBEsol, and then, with r²SCAN, the best at each charge that the defect held. A relaxation stops, often at its first step in the second functional, once it is predicted to gain under 4 meV more in the first or 8 meV in the second, and that gain is counted. One that runs out of steps may have up to 50 meV left. The size correction (after Kumagai and Oba) uses a static permittivity of 6.5 to 7.3 by axis.", "Only its likeliest places were calculated, so a lower one may have been missed. Only the nearest neighbours are listed, so longer bonds may be left out.", "In our tests on nine oxides of Zn, Cd or main-group metals, DD-RSH-CAM's gap was always wider than the measured one, by 0.7 eV on average. So this gap may be too wide, and levels may lie nearer one edge or both than is given.", "The remaining notes are on the crystal's structure and ground state.", "The gap in r²SCAN is typically 20 to 30% too narrow, by our tests."], "caution": "Some of these results are doubtful; see the notes after them.", "values": {"host_band_gap_eV": 9.21, "stable_charges": [1, -1], "transition_levels": [{"charges": "+1/-1", "above_valence_band_eV": 6.34, "below_conduction_band_eV": 2.88}]}, "structure": {"cell": {"a": 5.174, "b": 18.238, "c": 8.811}, "sites": [["Mg", "8c", 0.1359, 0.1241, 0.1543], ["Mg", "8c", 0.143, 0.1232, 0.5128], ["Si", "8c", 0.0497, 0.7284, 0.6582], ["Si", "8c", 0.2004, 0.0265, 0.8373], ["O", "8c", 0.0327, 0.6833, 0.1596], ["O", "8c", 0.0412, 0.6889, 0.4973], ["O", "8c", 0.1062, 0.5525, 0.6939], ["O", "8c", 0.1674, 0.1969, 0.7213], ["O", "8c", 0.1882, 0.5674, 0.9827], ["O", "8c", 0.1987, 0.5623, 0.3402]], "relaxed_in": "r²SCAN", "starting_structure": "a measured one from the Crystallography Open Database"}, "ground_state": {"method": "r²SCAN", "program": "our DFT code", "energy_above_hull_meV_per_atom": 0, "magnetic_order": "none"}, "notes_on_the_results": {"notes": ["VASP then ran DD-RSH-CAM on three of the defect's structures and on the perfect cell, with the atoms held. Those are the states that were stable in r²SCAN or might become so, and the hybrid hasn't tested any other charge. The valence-band top is the perfect cell's highest level, moved by r²SCAN's step from its k-point to the true top, and the gap of 9.2 eV is DD-RSH-CAM's by our DFT code. DD-RSH-CAM's share of exact exchange falls from 100% at short range to 37% at long range, which is the inverse of the crystal's electronic permittivity, and is half way between at 0.3 Å.", "As the Fermi level rises through the gap, the defect's charge goes from +1 to −1. (+1/−1) lies 6.34 eV above the valence-band top and 2.88 eV below the conduction-band bottom. It takes more than one electron at once (negative U), and there the charge 0 lies 1.19 eV higher.", "Counting from the valence-band top, the study from r²SCAN's energies, in HSE06's gap of 6.8 eV, has (+1/−1) at 4.54 eV. That puts (+1/−1) 2.22 eV below HSE06's conduction-band bottom.", "At a charge of +1, it has 1 O at 1.05 Å. At a charge of −1, it has 2 Si at 1.59 to 1.75 Å.", "Another form of this crystal is 1 meV per atom lower, so this one may be unstable to a distortion that this supercell can't hold."]}, "run_times": {"this_property": ["Our DFT code, r²SCAN DFPT permittivity and Born charges with their ground state (80 atoms, 12 k-points, further k-points of its own for the field's response): 81 s on 16 vCPUs (AMD EPYC).", "Our DFT code, RPA@r²SCAN dielectric matrix at one q-point with its ground state (80 atoms, 2 k-points, 3,469 empty bands, 100 eV screening cutoff): 6.7 min on 16 vCPUs (AMD EPYC).", "Our DFT code, DD-RSH-CAM single point (80 atoms, 8 k-points): 3.1 min on 32 vCPUs (AMD EPYC).", "Our DFT code, r²SCAN single point (80 atoms, 12 k-points): 13 s on 16 vCPUs (AMD EPYC).", "Our DFT code, HSE06 single point (80 atoms, 8 k-points): 2.8 min on 32 vCPUs (AMD EPYC).", "Our DFT code, r²SCAN single point with band energies (80 atoms, 24 k-points, bands at 4 k-points): 19 s on 16 vCPUs (AMD EPYC).", "Our DFT code, r²SCAN DFPT Γ-point phonons, permittivity and Born charges with their ground state (80 atoms, 12 k-points, further k-points of its own for the field's response): 6.1 min on 16 vCPUs (AMD EPYC).", "pydefect, finite-size charge corrections, 13 runs: 2 to 4 s each on 4 vCPUs, summing to 36 s.", "Its runs, timed or not, include those on the perfect crystal, and the semilocal search for the defect's structures."]}}